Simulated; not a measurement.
{"formula": "Sc2Hf3Si4", "space_group": "P2_1/c", "property": "relaxed structure and formation energy", "method": {"name": "r²SCAN", "program": "dft", "known_error": "On alloys and other crystals with few anions or none in our tests, it missed measured formation enthalpies by 0.05 eV per atom and volumes by 1.5% on average. Its competing phases and elements may have used any of our builds. Put on one zero, their energies agreed within 0.13 meV per atom in nine of ten, but about one magnetic run in fifty ended in another state."}, "notes": ["A learned potential took the relaxation's first steps, and DFT finished it. No distortion of lower symmetry was looked for, except any that an order of spins or orbitals brings, so the crystal may be unstable against one.", "The values with spin–orbit coupling rest on a further run, with no atom moved. All the others leave it out.", "The hull is built from a list of measured and predicted phases of these elements, in the same method. Most of those were relaxed by a learned potential and then loosely by DFT, which in a few left the potential's cell as it was.", "In our tests the cohesive energies of 22 transition metals missed by 0.4 eV per atom on average, and a compound carries its elements' errors in proportion.", "The states at the Fermi level are averaged over about 0.1 eV.", "A label such as Hf1 counts that element's sites, in the structure's order.", "The formation energy is relative to hcp Sc (ferromagnetic in r²SCAN, unlike the real metal; the moments lower that metal by about 40 meV per Sc atom), hcp Hf and diamond Si.", "Our list of phases has no other structure of this formula, so none was compared."], "values": {"formation_energy_eV_per_atom": -0.839, "energy_above_hull_meV_per_atom": 16, "cohesive_energy_eV_per_atom": 5.93, "band_gap_eV": 0.0, "states_at_fermi_level_per_eV_per_atom": 0.59, "unenhanced_sommerfeld_coefficient_mJ_per_K2_per_mol_of_atoms": 1.4, "density_g_per_cm3": 7.43, "volume_Å3_per_atom": 18.33, "magnetic_order": "none", "formation_energy_with_spin_orbit_eV_per_atom": -0.841, "band_gap_with_spin_orbit_eV": 0.0, "states_at_fermi_level_with_spin_orbit_per_eV_per_atom": 0.59, "dimensions_of_bonding": 3, "is_polar": false, "nearest_neighbours_Å": {"Si–Si": 2.47, "Hf–Si": 2.64, "Sc–Si": 2.77}, "neighbours": {"Sc": "7 Si at 2.77 to 3.21 Å, 8 Hf at 3.31 to 3.80 Å and 3 Sc (1 at 3.57 and 2 at 3.61 Å)", "Hf1": "6 Si (2 at 2.73, 2 at 2.80 and 2 at 2.83 Å), 4 Hf (2 at 3.05 and 2 at 3.10 Å) and 4 Sc (2 at 3.31 and 2 at 3.34 Å)", "Hf2": "6 Si at 2.64 to 2.76 Å, 4 Hf (1 at 3.05, 1 at 3.10 and 2 at 3.57 Å) and 6 Sc at 3.38 to 3.80 Å", "Si1": "1 Si at 2.47 Å, 5 Hf at 2.66 to 2.80 Å and 3 Sc (1 at 2.82, 1 at 2.86 and 1 at 3.06 Å)", "Si2": "1 Si at 2.49 Å, 4 Hf at 2.64 to 2.83 Å and 4 Sc at 2.77 to 3.21 Å"}, "lowest_mixture_of_other_formulas": [{"formula": "Hf3Si2", "space_group": "P4/mbm", "share_of_atoms": 0.556, "formation_energy_eV_per_atom": -0.843, "structure_is_from": "the Materials Project"}, {"formula": "ScSi", "space_group": "Cmcm", "share_of_atoms": 0.444, "formation_energy_eV_per_atom": -0.87, "structure_is_from": "the Materials Project"}], "energy_above_that_mixture_meV_per_atom": 16}, "structure": {"cell": {"a": 7.1, "b": 7.111, "c": 6.877, "beta": 108.16}, "sites": [["Sc", "4e", 0.3083, 0.1731, 0.4271], ["Hf", "2a", 0, 0, 0], ["Hf", "4e", 0.2501, 0.6826, 0.2519], ["Si", "4e", 0.0151, 0.1246, 0.6292], ["Si", "4e", 0.4188, 0.5261, 0.6344]], "relaxed_in": "r²SCAN", "before_relaxation": {"source": "a calculated one from the Alexandria database", "space_group": "P2_1/c", "cell": {"a": 7.122, "b": 7.133, "c": 6.892, "beta": 108.33}, "sites": [["Sc", "4e", 0.3087, 0.1727, 0.4281], ["Hf", "2a", 0, 0, 0], ["Hf", "4e", 0.2502, 0.6829, 0.2525], ["Si", "4e", 0.0164, 0.1253, 0.6297], ["Si", "4e", 0.419, 0.5261, 0.6358]]}}, "notes_on_the_results": {"notes": ["The relaxed crystal is itself among the listed phases, one from Alexandria.", "No lower state came from starting with parallel spins."]}, "run_times": {"relaxation_and_ground_state": ["The learned potential PET-MAD, first guess at the structure, which DFT may not use (18 atoms): 10 s on 4 vCPUs (AMD EPYC).", "r²SCAN single point (18 atoms, 36 k-points, spin-polarised): 31 s on 4 vCPUs (AMD EPYC).", "r²SCAN single point, 4 runs (18 atoms): from 9 s (5×5×5 k-mesh, light settings) to 23 s (5×5×5 k-mesh, spin-polarised, light settings) on 16 vCPUs (AMD EPYC), summing to 67 s.", "r²SCAN relaxation (18 atoms, 126 k-points, 5 steps): 28 s on 16 vCPUs (Intel Xeon).", "r²SCAN single point with band energies (18 atoms, 150 k-points, bands at 222 k-points): 29 s on 16 vCPUs (AMD EPYC).", "r²SCAN single point with density of states (18 atoms, 60 k-points, 480-point k-mesh for the density of states): 20 s on 16 vCPUs (AMD EPYC).", "r²SCAN+SOC single point with density of states (18 atoms, 60 k-points, 480-point k-mesh for the density of states): 1.7 min on 16 vCPUs (AMD EPYC).", "Together these used 69 vCPU-minutes."]}}